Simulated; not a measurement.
{"formula": "Sc5TiIr6", "space_group": "Immm", "property": "plasma frequency and Fermi velocity", "method": {"name": "r²SCAN", "program": "The DFT code and BoltzTraP2 26.3.1", "known_error": "In our tests on 28 metals, its plasma frequencies missed the measured ones by 13% in the median and were mostly too high, most of all in the magnets Fe and FeSn, at 1.7 and 2.6 times the measured."}, "notes": ["BoltzTraP2 interpolated the bands from 9786 irreducible k-points. The sums over the Fermi surface are at 300 K, without spin–orbit coupling. The plasma frequency is Drude's, unscreened. All electrons are taken to have one mean free path λ, which isn't calculated. Correlations that make electrons heavier are left out."], "structure": {"cell": {"a": 4.554, "b": 6.299, "c": 13.664}, "sites": [["Sc", "2a", 0, 0, 0], ["Sc", "4i", 0, 0, 0.332], ["Sc", "4j", 0.5, 0, 0.1665], ["Ti", "2d", 0.5, 0, 0.5], ["Ir", "4h", 0, 0.2399, 0.5], ["Ir", "8l", 0, 0.2552, 0.1621]], "relaxed_in": "r²SCAN", "starting_structure": "a calculated one from the Alexandria database"}, "values": {"plasma_frequency_eV": 4.45, "rms_fermi_velocity_1e5_m_per_s": 4.65, "resistivity_times_mean_free_path_1e-16_ohm_m2": 12.8, "lowest_plasma_frequency_eV": 2.61, "highest_plasma_frequency_eV": 5.23, "resistivity_times_mean_free_path_along_best_axis_1e-16_ohm_m2": 9.3, "resistivity_times_mean_free_path_along_worst_axis_1e-16_ohm_m2": 37.3}, "ground_state": {"method": "r²SCAN", "program": "dft", "energy_above_hull_meV_per_atom": 24, "magnetic_order": "none"}, "notes_on_the_results": {"notes": ["The plasma frequency is 5.23 eV along a, 5.02 along c and 2.61 along b, with a root mean square of 4.45. On their own k-mesh, these sums have 0.57 states per eV and atom at the Fermi level.", "The resistivity times λ is 9.30 × 10⁻¹⁶ Ω m² along a, 10.0 along c and 37.3 along b, with a harmonic mean of 12.8.", "The remaining notes are on the crystal's structure and ground state.", "Another structure of this formula, one from Alexandria in space group Immm, which starts out like the crystal and relaxes to a lower minimum, lies 7 meV per atom below the crystal."]}, "run_times": {"this_property": ["r²SCAN single point with band energies, 24 runs (12 atoms, 240 k-points): from 10 s (bands at 77 k-points) to 47 s (bands at 979 k-points) on 16 vCPUs (AMD EPYC), summing to 12 min.", "BoltzTraP2, band interpolation and Boltzmann transport, 4 runs (12 atoms): from 6 s (10 bands, 77 irreducible k-points) to 16 s (11 bands, 1,178 irreducible k-points) on 4 vCPUs (AMD EPYC), summing to 37 s.", "BoltzTraP2, band interpolation and Boltzmann transport, 2 runs (12 atoms, 11 bands): 50 s (3,306 irreducible k-points) and 7.1 min (9,786 irreducible k-points) on 32 vCPUs (AMD EPYC).", "Together these used 7.5 vCPU-hours."]}}